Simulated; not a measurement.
{"subject": "A step of wet etching: the Si–H bond of SiH(GeH₃)F–H, attacked in water by H₂O₂, as an oxidant, with 3 further water molecules", "context": "The cluster is a free molecule that stands for one site of SiGe, with no lattice to hold it. The etchant is met in peroxide baths. Clusters and etchants are crossed systematically, so this needn't be a workable etch, and one step's rate isn't a film's etch rate.", "cluster_smiles": "F[SiH:1]([GeH3])[H:2]", "etchant_smiles": "[OH:3][OH:4]", "numbered_atoms": "1 is the centre, 2 leaves it, and 3 or an atom like it attacks, and parts from 4. Protons on N, O, S and halogens are free to move, so the names are of the starting forms.", "total_charge": 0, "method": {"search": "A learned potential (OrbMol-v2), with a correction for the solvent that we fitted to DFT, searched at random for the complexes, intermediates and saddles, with protons passing directly or by way of the other molecules. It kept only paths on which the named etchant breaks the named bond, though a water may bind the centre too, and which leave the cluster's other bonds whole. So an attack by another of the molecules, on another bond or on a capping group may be faster. Most of that search ran on a quicker network that we taught to copy the potential, which then refined the lowest. All structures are closed shells, so no path by way of radicals, or of the solid's own electrons and holes, was searched.", "structures_and_vibrations": "B3LYP-D4 in PySCF, in a C-PCM continuum of water with SMD's radii (but at least 2 Å for metals), then converged the lowest candidates, followed each saddle downhill to both its ends by relaxations in short steps, and gave the vibrations, by differences of its forces. Its basis is def2-SVP on H to F, and def2-TZVP on heavier atoms without the main groups' f functions, with diffuse functions on N, chalcogens and halogens. Every structure, vibration and energy here is from DFT or beyond. ", "energies": "Final energies are single points by PySCF, in the def2-TZVPD basis with density fitting, in SMD's continuum of water at 25 °C, with SMD18's radii for Br and I and at least 2 Å for each metal. Elements past Kr have def2's scalar-relativistic core potentials, and there is no other relativity, no spin–orbit coupling and no counterpoise correction. The second continuum is C-PCM, with 1.2 times the van der Waals radii (1.32 Å for H, and at least 2.4 Å for metals) and no surface tensions. The values in a vacuum are on the same structures. There most ions with two or more negative charges don't bind their last electrons, which only the basis holds in. CCSD(T) is a composite estimate of its basis limit in a vacuum, with ωB97M-V's solvation energy added: Hartree–Fock in quadruple zeta, MP2's correlation extrapolated from triple and quadruple zeta (both by PySCF), and Psi4's DLPNO-CCSD(T) less its local MP2 in triple zeta, with its normal cut-offs, but for a tight one on pairs and looser ones on triples. The bases are jun-cc-pV(n+d)Z for H, B to F and Al to Cl, cc-pwCVnZ for the d block, and aug-cc-pwCVnZ less its highest diffuse shell for the heavier p block, with core potentials from Cu on. The d block's outer cores and the heavier p block's d shells are correlated, and other cores are frozen. On 14 small reactions of ours, the local approximation was 0.014 eV (0.6% of their mean size) from canonical CCSD(T) on average, and at most 0.04 eV (3%), and bound every complex a little too weakly.", "charges_and_bond_orders": "Charges, Wiberg's bond orders (both in intrinsic atomic orbitals) and frontier levels are ωB97M-V's in SMD. Atoms are numbered by their lines in that point's own structure, and angles are in degrees.", "free_energies": "A free energy adds to each method's energy the zero-point and thermal terms of a rigid rotor and harmonic oscillator, with Grimme's free-rotor entropy for soft modes, at 1 mol/L. Each state is the lowest arrangement that was found for it, with no symmetry number or entropy of conformers, so values are for one bond. Changes of conformer and of hydrogen bonds, the moves of protons away from an intermediate's centre or within the reactants' and products' complexes, and a metal's uptake of water are all taken to be fast.", "barriers_and_rates": "The barrier is the largest rise in free energy along the path, from the separate reactants, their complex, or any intermediate that is reached before that rise's top. B3LYP-D4, with estimated thermal terms, judges which minima off the path are so reached. But where such a minimum seemed deep enough to raise the barrier, and its way in lay within about 30 kJ/mol of that top, ωB97M-V at 25 °C settles it for all methods. Every method's barrier is along the path that is lowest by ωB97M-V, which needn't be its own lowest. Rates are Eyring's, with no tunnelling or recrossing. The continuum is that of pure water at 25 °C at every temperature, which is a rough stand-in for a hot or concentrated bath, and its own entropy is counted in the energy. Bringing molecules together costs a gas's entropy here, so a barrier from the separate reactants probably grows too fast with temperature, by roughly 15 kJ/mol in 100 K, and these rates give no reliable activation energy."}, "known_errors": "These calculations missed their check against measurements, in every method. On 31 measured rates of molecules in water, ωB97M-V's barriers are 13 kJ/mol (17%) off on average, which is over a hundredfold in rate. It orders 49 of 53 clearly different pairs of molecules' rates rightly, but its differences are about as far off as the measured ones are large. Against 19 etch rates of Si, Ge and their compounds, each taken as one site's barrier, it's 27 kJ/mol (30%) off, and orders only 16 of 21 clear pairs rightly, so it doesn't predict selectivities. Its 22 activation energies are 30 kJ/mol (51%) too low on average. No molecule tested an oxidation, fluoride's attack on Si, or any bond of Si or Ge but Si–O, and nothing tested HfO₂, ZrO₂, a low-k film or any III–V compound but AlN. For Si–Si and Si–H bonds, ωB97M-V's barriers are 4 kJ/mol (5%) off on average against five etch rates of silicon, in baths with no oxidant. In our oxidations by peroxides, ωB97M-V is on average 14 kJ/mol (about 12% of the barrier) above CCSD(T) at 100 highest saddles whose O–O is over 1.7 Å, by up to 49, but on average level with it at 292 shorter ones. So a barrier with a long O–O is probably too high, and its choice between two mechanisms with unlike O–O lengths is unreliable. The products' complex is the lowest oxidised form that was found, which may lie further steps beyond the last saddle. In our own tests, three new searches in place of the one, with an earlier and less thorough way of following them up, moved 102 barriers by 4 kJ/mol (6%) on average, 13 of them by over 10, and by at most 26. Converging and vibrating the structures again in a triple-zeta basis on every atom moved 21 smaller cases' barriers by 1.2 kJ/mol (1.4%) on average, and by at most 4. The forces leave out the grid's response. Adding it, on a finer grid, moved 34 structures' free energies by 0.3 kJ/mol on average (0.4% of a typical barrier), and by at most 3.", "separate_reactants": {"about": "The zero of every level is the cluster alone at 1 mol/L, and the etchant together with its waters at 1 mol/L, each in the continuum.", "cluster": {"centre": "Si2", "centre's_charge": 0.96, "centre's_neighbours": [{"atoms": "Si2–H4", "group": "H, which leaves", "length_ang": 1.482, "bond_order": 0.92, "charge": -0.16}, {"atoms": "Si2–F1", "group": "F", "length_ang": 1.641, "bond_order": 0.6, "charge": -0.6, "hydrogen_bonds_accepted": 0, "angle_from_the_leaving_atom": 106}, {"atoms": "Si2–Ge3", "group": "GeH₃", "length_ang": 2.388, "bond_order": 0.97, "charge": 0.2, "angle_from_the_leaving_atom": 113}, {"atoms": "Si2–H5", "group": "H", "length_ang": 1.482, "bond_order": 0.92, "charge": -0.16, "angle_from_the_leaving_atom": 110}], "highest_filled_eV": -10.091, "lowest_empty_eV": 0.988}, "etchant_with_its_waters": {"molecules": "H₂O₂ + 3 H₂O", "highest_filled_eV": -10.452}}, "mechanism": "oxidation in several steps", "lowest_path_found": [{"point": "the reactants' complex", "molecules": "GeSiH₅F + H₂O₂ + 3 H₂O", "free_energy_at_25_C_kJ_per_mol": {"ωB97M-V": 22.5, "PBE0-D3(BJ)": 24.2, "r²SCAN-D4": 22.4, "LC-ωPBE-D3(BJ)": 24.2, "CCSD(T)": 29.8, "ωB97M-V in C-PCM": 24.7}, "energy_without_thermal_terms_by_ωB97M-V_kJ_per_mol": -30.2, "centre": "Si2", "centre's_charge": 0.94, "centre's_neighbours": [{"atoms": "Si2–H4", "group": "H, which leaves", "length_ang": 1.478, "bond_order": 0.92, "charge": -0.16}, {"atoms": "Si2–F1", "group": "F", "length_ang": 1.663, "bond_order": 0.55, "charge": -0.62, "hydrogen_bonds_accepted": 0, "angle_from_the_leaving_atom": 102}, {"atoms": "Si2–Ge3", "group": "GeH₃", "length_ang": 2.39, "bond_order": 0.97, "charge": 0.19, "angle_from_the_leaving_atom": 116}, {"atoms": "Si2–H10", "group": "H", "length_ang": 1.476, "bond_order": 0.92, "charge": -0.16, "angle_from_the_leaving_atom": 114}]}, {"point": "saddle 1", "what": "Between the two ends of its descents, Si2–O6 forms and H15 moves from O6 to O9.", "unstable_mode_per_cm": "379i", "that_mode_mostly_changes": ["O6–H15", "O9–H15"], "free_energy_at_25_C_kJ_per_mol": {"ωB97M-V": 34.1, "PBE0-D3(BJ)": 30.0, "r²SCAN-D4": 22.7, "LC-ωPBE-D3(BJ)": 31.5, "CCSD(T)": 46.5, "ωB97M-V in C-PCM": 41.1}, "energy_without_thermal_terms_by_ωB97M-V_kJ_per_mol": -5.6, "note": "By ωB97M-V, with the thermal terms, it lies under a neighbouring minimum, and so is no barrier from that side.", "centre": "Si2", "centre's_charge": 0.94, "centre's_neighbours": [{"atoms": "Si2–H4", "group": "H, which leaves", "length_ang": 1.488, "bond_order": 0.9, "charge": -0.2}, {"atoms": "Si2–F1", "group": "F", "length_ang": 1.726, "bond_order": 0.46, "charge": -0.67, "hydrogen_bonds_accepted": 0, "angle_from_the_leaving_atom": 94}, {"atoms": "Si2–Ge3", "group": "GeH₃", "length_ang": 2.405, "bond_order": 0.93, "charge": 0.15, "angle_from_the_leaving_atom": 122}, {"atoms": "Si2–O6", "group": "O(O)", "length_ang": 1.987, "bond_order": 0.36, "charge": -0.46, "hydrogen_bonds_accepted": 1, "angle_from_the_leaving_atom": 86}, {"atoms": "Si2–H10", "group": "H", "length_ang": 1.482, "bond_order": 0.91, "charge": -0.19, "angle_from_the_leaving_atom": 117}], "other_changing_bonds": [{"atoms": "O6–H15", "length_ang": 1.268, "bond_order": 0.37}, {"atoms": "O9–H15", "length_ang": 1.157, "bond_order": 0.47}]}, {"point": "intermediate 1", "what": "an adduct", "molecules": "GeSiH₆O₂F⁻ + H₃O⁺ + 2 H₂O", "free_energy_at_25_C_kJ_per_mol": {"ωB97M-V": 40.0, "PBE0-D3(BJ)": 35.8, "r²SCAN-D4": 29.3, "LC-ωPBE-D3(BJ)": 38.5, "CCSD(T)": 52.9, "ωB97M-V in C-PCM": 51.3}, "energy_without_thermal_terms_by_ωB97M-V_kJ_per_mol": -8.5, "centre": "Si2", "centre's_charge": 0.96, "centre's_neighbours": [{"atoms": "Si2–H4", "group": "H, which leaves", "length_ang": 1.485, "bond_order": 0.9, "charge": -0.19}, {"atoms": "Si2–F1", "group": "F", "length_ang": 1.74, "bond_order": 0.44, "charge": -0.68, "hydrogen_bonds_accepted": 0, "angle_from_the_leaving_atom": 94}, {"atoms": "Si2–Ge3", "group": "GeH₃", "length_ang": 2.412, "bond_order": 0.91, "charge": 0.15, "angle_from_the_leaving_atom": 121}, {"atoms": "Si2–O5", "group": "O(O)", "length_ang": 1.92, "bond_order": 0.41, "charge": -0.5, "hydrogen_bonds_accepted": 1, "angle_from_the_leaving_atom": 89}, {"atoms": "Si2–H10", "group": "H", "length_ang": 1.491, "bond_order": 0.89, "charge": -0.2, "angle_from_the_leaving_atom": 117}]}, {"point": "saddle 2", "what": "Between the two ends of its descents, H4–O5 forms, Si2–H4 breaks and O5–O6 breaks.", "unstable_mode_per_cm": "626i", "that_mode_mostly_changes": ["H4–O5", "O5–O6"], "free_energy_at_25_C_kJ_per_mol": {"ωB97M-V": 104.2, "PBE0-D3(BJ)": 90.8, "r²SCAN-D4": 60.5, "LC-ωPBE-D3(BJ)": 123.2, "CCSD(T)": 108.2, "ωB97M-V in C-PCM": 105.7}, "energy_without_thermal_terms_by_ωB97M-V_kJ_per_mol": 54.4, "centre": "Si2", "centre's_charge": 1.08, "centre's_neighbours": [{"atoms": "Si2–H4", "group": "H, which leaves", "length_ang": 1.56, "bond_order": 0.64, "charge": -0.12}, {"atoms": "Si2–F1", "group": "F", "length_ang": 1.706, "bond_order": 0.48, "charge": -0.65, "hydrogen_bonds_accepted": 0, "angle_from_the_leaving_atom": 91}, {"atoms": "Si2–Ge3", "group": "GeH₃", "length_ang": 2.399, "bond_order": 0.92, "charge": 0.13, "angle_from_the_leaving_atom": 119}, {"atoms": "Si2–O5", "group": "O(O)", "length_ang": 1.779, "bond_order": 0.54, "charge": -0.55, "hydrogen_bonds_accepted": 0, "angle_from_the_leaving_atom": 61}, {"atoms": "Si2–H10", "group": "H", "length_ang": 1.487, "bond_order": 0.88, "charge": -0.21, "angle_from_the_leaving_atom": 124}], "other_changing_bonds": [{"atoms": "H4–O5", "length_ang": 1.711, "bond_order": 0.21}, {"atoms": "O5–O6", "length_ang": 1.687, "bond_order": 0.67}]}, {"point": "the products' complex", "molecules": "GeSiH₅OF + 4 H₂O", "free_energy_at_25_C_kJ_per_mol": {"ωB97M-V": -424.6, "PBE0-D3(BJ)": -424.2, "r²SCAN-D4": -426.6, "LC-ωPBE-D3(BJ)": -426.3, "CCSD(T)": -431.5, "ωB97M-V in C-PCM": -423.6}, "energy_without_thermal_terms_by_ωB97M-V_kJ_per_mol": -480.2, "centre": "Si2", "centre's_charge": 1.31, "centre's_neighbours": [{"atoms": "Si2–H4", "group": "H(O), which leaves", "length_ang": 2.306, "bond_order": 0, "charge": 0.39}, {"atoms": "Si2–F1", "group": "F", "length_ang": 1.636, "bond_order": 0.6, "charge": -0.6, "hydrogen_bonds_accepted": 0}, {"atoms": "Si2–Ge3", "group": "GeH₃", "length_ang": 2.391, "bond_order": 0.93, "charge": 0.16}, {"atoms": "Si2–O6", "group": "OH", "length_ang": 1.636, "bond_order": 0.8, "charge": -0.91, "hydrogen_bonds_accepted": 1}, {"atoms": "Si2–H10", "group": "H", "length_ang": 1.479, "bond_order": 0.89, "charge": -0.18}]}], "barrier": {"at_25_C_kJ_per_mol": {"ωB97M-V": 104.2, "PBE0-D3(BJ)": 90.8, "r²SCAN-D4": 60.5, "LC-ωPBE-D3(BJ)": 123.2, "CCSD(T)": 108.2, "ωB97M-V in C-PCM": 105.7}, "range_over_the_methods_kJ_per_mol": 62.7, "that_range_as_percent_of_ωB97M-V's_barrier": 60, "by_ωB97M-V_it_runs": "from the separate reactants to saddle 2", "its_parts_by_ωB97M-V_kJ_per_mol": {"energy_in_a_vacuum": 56.3, "the_continuum": -1.8, "zero_point_energy": 0.2, "thermal_enthalpy": -0.3, "minus_T_times_entropy": 49.8}, "the_same_rise_by_the_structures'_B3LYP-D4_kJ_per_mol": 93.5}, "rates": [{"celsius": 25, "barrier_by_ωB97M-V_kJ_per_mol": 104.2, "log10_of_the_rate_per_second_with_1_mol_per_L_of_etchant": {"ωB97M-V": -5.5, "PBE0-D3(BJ)": -3.1, "r²SCAN-D4": 2.2, "LC-ωPBE-D3(BJ)": -8.8, "CCSD(T)": -6.2, "ωB97M-V in C-PCM": -5.7}, "log10_of_the_dilute_rate_constant_from_the_separate_reactants_by_ωB97M-V_L_per_mol_s": -5.5}, {"celsius": 80, "barrier_by_ωB97M-V_kJ_per_mol": 113.9, "log10_of_the_rate_per_second_with_1_mol_per_L_of_etchant": {"ωB97M-V": -4.0, "PBE0-D3(BJ)": -2.0, "r²SCAN-D4": 2.5, "LC-ωPBE-D3(BJ)": -6.8, "CCSD(T)": -4.6, "ωB97M-V in C-PCM": -4.2}}], "other_minima": [{"point": "intermediate 2", "what": "an adduct", "molecules": "GeSiH₇O₂F + 3 H₂O", "free_energy_at_25_C_kJ_per_mol": {"ωB97M-V": 24.4, "PBE0-D3(BJ)": 27.0, "r²SCAN-D4": 24.5, "LC-ωPBE-D3(BJ)": 27.4, "CCSD(T)": 31.1, "ωB97M-V in C-PCM": 22.8}, "energy_without_thermal_terms_by_ωB97M-V_kJ_per_mol": -25.7, "centre": "Si2", "centre's_charge": 0.94, "centre's_neighbours": [{"atoms": "Si2–H4", "group": "H, which leaves", "length_ang": 1.479, "bond_order": 0.91, "charge": -0.17}, {"atoms": "Si2–F1", "group": "F", "length_ang": 1.67, "bond_order": 0.54, "charge": -0.63, "hydrogen_bonds_accepted": 0, "angle_from_the_leaving_atom": 101}, {"atoms": "Si2–Ge3", "group": "GeH₃", "length_ang": 2.393, "bond_order": 0.97, "charge": 0.19, "angle_from_the_leaving_atom": 117}, {"atoms": "Si2–O5", "group": "OH(O)", "length_ang": 2.434, "bond_order": 0.16, "charge": -0.4, "hydrogen_bonds_accepted": 0, "angle_from_the_leaving_atom": 74}, {"atoms": "Si2–H10", "group": "H", "length_ang": 1.477, "bond_order": 0.92, "charge": -0.17, "angle_from_the_leaving_atom": 115}]}], "net_reaction": {"about": "That bond's reaction with the neutral reagent, between separate molecules in the continuum with no explicit water, each at 1 mol/L but for water, which is pure. The path's own products may differ from these, as by taking up water. Against eight measured equilibria, ωB97M-V's net reactions are 28 kJ/mol (109%) too favourable for the four in which HF replaces a borate's OH, and 6 (47%) off on average for the rest.", "smiles": "F[SiH2][GeH3] + OO >> O + O[SiH](F)[GeH3]", "free_energy_at_25_C_kJ_per_mol": {"ωB97M-V": -439.7, "PBE0-D3(BJ)": -433.1, "r²SCAN-D4": -436.7, "LC-ωPBE-D3(BJ)": -440.0, "CCSD(T)": -451.1, "ωB97M-V in C-PCM": -437.3}, "energy_without_thermal_terms_by_ωB97M-V_kJ_per_mol": -457.4}, "other_saddles_or_held_points": {"about": "These are the structures' own B3LYP-D4 energies, with no thermal terms, above the reactants' complex. None is on the paths above.", "list": [{"between": ["the reactants' complex", "intermediate 2"], "is_a_saddle": true, "energy_kJ_per_mol": 12.4, "changing_bonds_ang": ["Si–O 3.35"]}]}, "starts_in_the_search": 8591, "series": ["Si(GeH₃)–H, with H or F on the centre, in which what changes is the number of F groups on the centre", "SiH(GeH₃)F–H with each etchant"], "structures_ang": {"the separate cluster": ["F -0.662 1.178 1.840", "Si -0.801 -0.129 0.857", "Ge 0.796 0.071 -0.906", "H -0.567 -1.313 1.717", "H -2.202 -0.131 0.372", "H 0.481 1.301 -1.776", "H 2.213 0.217 -0.321", "H 0.741 -1.195 -1.783"], "the reactants' complex": ["F 3.753 -1.570 -0.439", "Si 2.198 -1.454 0.141", "Ge 1.858 0.900 0.377", "H 2.277 -2.218 1.404", "O -1.167 -2.219 0.163", "O -0.235 -1.535 1.021", "O -1.889 1.778 -0.762", "O -1.763 0.531 1.704", "O -1.179 -0.616 -1.985", "H 1.421 -2.129 -0.917", "H 3.216 1.631 0.281", "H 0.947 1.448 -0.738", "H 1.225 1.249 1.737", "H -0.280 -0.500 -2.328", "H -0.762 -0.738 1.331", "H -1.189 2.443 -0.873", "H -2.709 2.222 -1.031", "H -1.834 1.050 0.869", "H -1.314 1.121 2.329", "H -1.152 -1.661 -0.668", "H -1.424 0.265 -1.617"], "saddle 1": ["F 0.080 1.446 3.346", "Si 0.606 1.200 1.721", "Ge -1.396 2.181 0.818", "H 0.760 -0.271 1.879", "O 2.444 0.297 -0.278", "O 1.143 0.921 -0.172", "O -2.063 -1.506 0.164", "O 1.287 -2.547 -2.288", "O -0.255 -0.535 -1.515", "H 1.836 2.016 1.859", "H -1.476 2.263 -0.721", "H -2.642 1.392 1.293", "H -1.563 3.620 1.362", "H 2.329 -0.556 0.186", "H 0.402 0.178 -0.882", "H -2.521 -0.759 0.585", "H -1.622 -1.964 0.897", "H 2.212 -2.260 -2.364", "H 1.065 -2.898 -3.166", "H 0.319 -1.297 -1.829", "H -0.944 -0.922 -0.894"], "intermediate 1": ["F -0.532 -2.470 2.551", "Si 0.043 -0.906 2.050", "Ge -1.846 -0.648 0.573", "H 0.006 -0.348 3.425", "O 0.619 0.808 1.404", "O 1.870 1.209 2.021", "O 1.032 -1.405 -1.933", "O 1.092 1.035 -1.020", "O -0.849 2.383 -2.120", "H 1.345 -1.460 1.581", "H -3.149 -1.068 1.296", "H -2.092 0.770 0.009", "H -1.725 -1.590 -0.653", "H -0.886 2.299 -3.087", "H 2.507 0.545 1.692", "H 0.212 -1.800 -1.592", "H 1.744 -1.945 -1.552", "H 1.087 0.092 -1.394", "H 0.342 1.549 -1.471", "H 0.862 0.953 0.024", "H -1.683 1.997 -1.803"], "saddle 2": ["F 1.209 1.443 3.914", "Si 0.385 1.019 2.481", "Ge 0.629 -1.363 2.641", "H 1.403 1.830 1.622", "O 0.110 1.152 0.729", "O -1.245 0.370 0.099", "O -0.136 -1.692 -0.985", "O -1.492 1.588 -2.174", "O 0.253 -0.246 -3.318", "H -0.932 1.552 2.917", "H 1.662 -1.893 1.616", "H 1.093 -1.838 4.038", "H -0.697 -2.098 2.333", "H -0.858 1.029 -2.683", "H -1.391 0.930 -0.743", "H 0.701 -1.910 -0.544", "H -0.814 -0.487 -0.260", "H -1.123 2.485 -2.199", "H 0.113 -1.282 -1.847", "H 1.154 0.074 -3.489", "H -0.025 -0.663 -4.150"], "the products' complex": ["F 2.265 1.388 2.492", "Si 1.392 0.237 1.724", "Ge 2.414 -0.118 -0.407", "H -0.433 1.356 0.864", "O -1.126 -1.941 -1.041", "O -0.160 0.746 1.624", "O -2.161 -1.178 1.385", "O -1.110 0.443 -2.372", "O -0.895 2.250 -0.377", "H 1.405 -0.927 2.636", "H 2.090 1.043 -1.365", "H 3.944 -0.223 -0.250", "H 1.898 -1.431 -1.026", "H -0.191 -2.147 -0.886", "H -1.486 -0.495 1.598", "H -1.494 -1.738 -0.146", "H -2.094 -1.831 2.098", "H -1.946 0.505 -2.859", "H -1.140 -0.439 -1.918", "H -0.196 2.875 -0.626", "H -0.976 1.626 -1.148"], "intermediate 2": ["F 0.938 -0.627 4.357", "Si 0.376 -0.420 2.797", "Ge 1.912 -1.748 1.531", "H 0.487 1.047 2.647", "O -0.615 0.096 0.635", "O -0.974 -1.077 -0.119", "O -0.965 1.598 -3.004", "O 1.047 1.330 -1.075", "O -2.798 0.035 -1.719", "H -1.002 -0.935 2.923", "H 2.351 -1.046 0.231", "H 3.177 -2.025 2.375", "H 1.296 -3.111 1.154", "H 1.800 0.750 -1.279", "H -1.707 -0.729 -0.707", "H 1.444 2.146 -0.729", "H -0.212 1.571 -2.371", "H 0.035 0.562 0.037", "H -1.201 2.535 -3.075", "H -2.200 0.624 -2.246", "H -3.188 -0.577 -2.362"]}, "run_times": ["search by a learned potential (OrbMol-v2) plus a model of solvation, 2 runs (13 to 21 atoms): 121 to 1,042 s each on 16 vCPUs (AMD EPYC, Intel Xeon).", "convergence of saddles, with the descents to their ends, by B3LYP-D4 in C-PCM water, in PySCF, 5 runs (21 atoms): 402 to 1,058 s each on 8 vCPUs (AMD EPYC, Intel Xeon).", "relaxation of the lowest candidates by B3LYP-D4 in C-PCM water, in PySCF, 5 runs (21 atoms): 54 to 342 s each on 8 vCPUs (AMD EPYC).", "vibrations by B3LYP-D4 in C-PCM water, in PySCF, 6 runs (21 atoms): 334 to 461 s each on 16 vCPUs (AMD EPYC, Intel Xeon).", "def2-TZVPD single points in PySCF, in four functionals in SMD water, and in ωB97M-V also in C-PCM and a vacuum, 13 runs (3 to 21 atoms): 18 to 554 s each on 4 vCPUs (AMD EPYC, Intel Xeon).", "search by a learned potential (OrbMol-v2) plus a model of solvation, 4 runs (3 to 9 atoms): 10 to 191 s each on 4 vCPUs (AMD EPYC).", "relaxation of the lowest candidates by B3LYP-D4 in C-PCM water, in PySCF, 5 runs (3 to 13 atoms): 17 to 130 s each on 4 vCPUs (AMD EPYC).", "vibrations by B3LYP-D4 in C-PCM water, in PySCF, 5 runs (3 to 13 atoms): 7 to 184 s each on 4 vCPUs (AMD EPYC, Intel Xeon)."]}